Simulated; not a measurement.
{"series": "Loss of Cl from MCp2Cl as a radical, in the gas", "what_changes": "the central atom, M", "about": "These values are gathered from the members' own records, and the series may have further members that aren't given here. A pair of members is compared in the methods that have both. The methods disagree on it if two put it in opposite orders, each by more than any stated margin, and it's otherwise too close to tell if one is within that margin. Signs are counted likewise. A percentage is null where the mean size is within the margin. Agreement between methods doesn't show that they're right.", "quantities": [{"quantity": "the reaction's enthalpy at 298 K, in kJ/mol", "methods_and_checks": ["Single points, in Gaussian bases, on PBE0-D3(BJ) structures, with shared vibrational and spin–orbit terms. CCSD(T) is in a triple-zeta basis, with MP2's correction to quadruple zeta. A member may never have been made. The check that follows covers only the members that are marked as within it. On 30 measured transition metals' bond enthalpies (nearly all to F, Cl or methyl, and none of them to Zr or Hf), ωB97M-V is off by a mean of 18 kJ/mol (4.8%), and passes the marks that were set beforehand."], "members": [{"member": "ScCp2Cl", "ωB97M-V": 484.4, "PBE0-D3(BJ)": 480.7, "r²SCAN-D4": 491.7, "ωB97M(2)": 496.0, "CCSD(T)": 494.5}, {"member": "YCp2Cl", "note": "The DFT code warned of YCp2 in CCSD(T) (large singles), so that method's value is less sure.", "ωB97M-V": 544.8, "PBE0-D3(BJ)": 530.0, "r²SCAN-D4": 534.6, "ωB97M(2)": 530.7, "CCSD(T)": 533.0}, {"member": "LaCp2Cl", "note": "CCSD(T) is unsure for LaCp2, whose T1 diagnostic is 0.070.", "ωB97M-V": 535.5, "PBE0-D3(BJ)": 515.5, "r²SCAN-D4": 518.2, "ωB97M(2)": 521.0, "CCSD(T)": 523.9}], "agreement": {"margin": 4.0, "all methods": {"on_each_member's_sign": {"agree": 3, "disagree": 0}, "on_each_pair's_order": {"agree": 3, "disagree": 0}}, "PBE0-D3(BJ) against ωB97M-V": {"on_each_member's_sign": {"agree": 3, "disagree": 0}, "on_each_pair's_order": {"agree": 3, "disagree": 0}, "mean_difference": -12.8, "mean_absolute_difference_as_percent_of_the_mean_size": 2.5, "mean_absolute_difference_in_changes_between_members_as_percent_of_their_mean_size": 27.0}, "r²SCAN-D4 against ωB97M-V": {"on_each_member's_sign": {"agree": 3, "disagree": 0}, "on_each_pair's_order": {"agree": 3, "disagree": 0}, "mean_difference": -6.73, "mean_absolute_difference_as_percent_of_the_mean_size": 2.2, "mean_absolute_difference_in_changes_between_members_as_percent_of_their_mean_size": 40.7}, "ωB97M(2) against ωB97M-V": {"on_each_member's_sign": {"agree": 3, "disagree": 0}, "on_each_pair's_order": {"agree": 3, "disagree": 0}, "mean_difference": -5.67, "mean_absolute_difference_as_percent_of_the_mean_size": 2.6, "mean_absolute_difference_in_changes_between_members_as_percent_of_their_mean_size": 43.2}, "CCSD(T) against ωB97M-V": {"on_each_member's_sign": {"agree": 3, "disagree": 0}, "on_each_pair's_order": {"agree": 3, "disagree": 0}, "mean_difference": -4.43, "mean_absolute_difference_as_percent_of_the_mean_size": 2.1, "mean_absolute_difference_in_changes_between_members_as_percent_of_their_mean_size": 36.3}}}, {"quantity": "the length of the bond that breaks, in Å", "methods_and_checks": ["Relaxed in PBE0-D3(BJ), in the DFT code. On 33 measured gas-phase bond lengths, PBE0-D3(BJ) is off by a mean of 0.009 Å (0.5%), and passes the marks that were set beforehand."], "members": [{"member": "ScCp2Cl", "PBE0-D3(BJ)": 2.364}, {"member": "YCp2Cl", "PBE0-D3(BJ)": 2.498}, {"member": "LaCp2Cl", "PBE0-D3(BJ)": 2.638}]}]}